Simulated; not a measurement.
{"formula": "BaAl4O7", "space_group": "Pmn2_1", "property": "point defect", "of": {"defect": "Tm on Ba's site"}, "method": {"name": "r²SCAN supercell at one k-point, searched from several starting structures in PBEsol, corrected for its size, and set against HSE06's band edges, with the 4f electrons of Tm held in the core, as many as Tm³⁺ has", "program": "VASP 6.6.1, with our DFT code for the band edges and the permittivity, and pydefect 0.10.1 for the correction", "known_error": "This sort of defect wasn't checked systematically, but donors' levels deeper than 0.1 eV were 0.4 eV from measured ones on average, and anion vacancies' 0.6 eV; any level at which the 4f shell of Tm gains or loses an electron is missing, and so is any charge that needs one; formation energies were 0.5 eV off for Schottky and Frenkel pairs, nearly all in halides, and a like calculation of neutral oxygen vacancies was 0.8 eV off."}, "notes": ["Charges from +1 to −1 were calculated, in a supercell of 96 atoms whose images lie 10.3 Å apart. There, at one mean-value k-point, away from Γ, VASP relaxed eleven defect structures with PBEsol, and then, with r²SCAN, the best at each charge that the defect held. A relaxation stops, often at its first step in the second functional, once it is predicted to gain under 4 meV more in the first or 8 meV in the second, and that gain is counted. One that runs out of steps may have up to 50 meV left. The size correction (after Kumagai and Oba) uses a static permittivity of 9.0 to 12.8 by axis.", "The 4f electrons of Tm are held in the core, so any band edge, level or trapping that they would bring is left out.", "The remaining notes are on the crystal's structure and ground state.", "The gap in r²SCAN is typically 20 to 30% too narrow, by our tests."], "caution": "Some of these results are doubtful; see the notes after them.", "structure": {"cell": {"a": 12.823, "b": 5.151, "c": 4.902}, "sites": [["Ba", "2a", 0, 0.1774, 0], ["Al", "4b", 0.1188, 0.6794, 0.4802], ["Al", "4b", 0.2495, 0.1781, 0.4708], ["O", "2a", 0, 0.7966, 0.3668], ["O", "4b", 0.1324, 0.735, 0.8288], ["O", "4b", 0.1365, 0.3515, 0.4076], ["O", "4b", 0.2232, 0.8641, 0.3259]], "relaxed_in": "r²SCAN", "starting_structure": "a calculated one from the Alexandria database"}, "values": {"host_band_gap_eV": 6.06, "stable_charges": [1, 0], "further_charges_may_be_stable": true, "transition_levels": [{"charges": "+1/0", "above_valence_band_eV": 5.16, "below_conduction_band_eV": 0.9, "kind": "electron localised at the defect"}], "formation_energy_with_fermi_level_at_valence_band_top_eV": {"+1": -2.09, "0": 3.07, "-1": 9.49}, "formation_energy_with_fermi_level_in_mid_gap_eV": 0.94, "growth_for_these_energies": {"favours_the_defect": "most", "chemical_potentials_from_elements_at_0_K_eV": {"Tm": -2.08, "Ba": -1.2}, "in_equilibrium_with": ["the phases into which the crystal would decompose, in its place", "solid Ba₂Al₆O₁₁ (structure by analogy)", "solid Ba₇Al₆₄O₁₀₃ from the Materials Project", "solid BaAl₄ from the Materials Project", "solid Tm₃Al₅O₁₂ from the Materials Project"]}, "unpaired_electrons_outside_4f_shells": {"+1": 0, "0": 1}, "capture_of_a_carrier": {"charge_before": 0, "captures": "hole", "zero_phonon_line_eV": 5.16, "relaxation_energy_eV": 0.95, "mean_phonon_energy_meV": 63, "huang_rhys_factor": 15.2, "classical_barrier_to_nonradiative_capture_eV": 4.63, "emission_peak_if_radiative_eV": 4.2, "emission_width_at_300_K_eV": 0.63}}, "ground_state": {"method": "r²SCAN", "program": "our DFT code", "energy_above_hull_meV_per_atom": 38, "magnetic_order": "none"}, "notes_on_the_results": {"notes": ["Aligned by the mean electrostatic potential, HSE06's valence-band top lies 0.82 eV below r²SCAN's, and its conduction-band bottom 0.17 eV above r²SCAN's, whose gap is 5.07 eV with the supercell's settings. Unless it is said below, a deep level stays put while those edges move, so its depth changes by that edge's shift.", "At the level (+1/0) the electron is localised on a single Tm (one with 5 O neighbours). Its energy is taken from the orbital that it fills, in the distorted cell with that orbital empty, since r²SCAN would spread it out, and moves with the conduction-band bottom from r²SCAN to HSE06. It isn't known whether the defect can turn negative, since no starting structure put a second electron into the first one's distortion.", "At a charge of +1, it has 5 O at 2.09 to 2.41 Å, where Ba had 5 O at 2.66 to 2.96 Å, and lies 0.7 Å off the site. At a charge of 0 the defect has the localised electron. 67% of its orbital is on one Tm. The Tm's 5 bonds to O, of 2.09 to 2.41 Å, lengthen by between 0.03 and 0.10 Å.", "At a charge of −1 it or the atoms near it can rearrange, but the best such structure that was found misses being stable by 0.36 eV where it comes nearest: it has 4 O at 2.19 to 2.55 Å, where Ba had 5 O at 2.66 to 2.96 Å (of which 2 O are now 3.93 Å away), and lies 1.3 Å off the site.", "These energies put the crystal 38 meV per atom above its competing phases of other formulas, so it is taken as level with them, which narrows the chemical potentials' range or fixes them.", "At a charge of 0 the defect can capture a hole from the valence-band top, which frees 5.16 eV. The atoms then move, by 2.7 amu^½ Å in mass-weighted distance, and give 0.95 eV to phonons, so the emission peaks at 4.20 eV. Of that relaxation, 0.42 eV is the correction for the cell's size, mostly for the ions' polarisation beyond it. The motion and its forces are only those within the cell. By the forces that set off that motion, the phonons' mean energy is 63 meV, and so the Huang–Rhys factor is 15. That makes the band 0.57 eV wide at half its height in the cold, and 0.63 eV at 300 K. The two states' parabolas cross 4.6 eV up, which is the classical barrier to capture without light. Any error in HSE06's gap passes into these energies. Stiff modes rule the phonons' mean energy, so the Huang–Rhys factor is a lower bound. This isn't the light of a transition within Tm's own d or f shells, which wasn't calculated. The hole is taken from its band's edge, though by this method it first traps itself in this crystal, by 1.15 eV, which would lower the zero-phonon line by as much. In our tests in GaN, this method's emission peaks were 0.15 to 0.9 eV too low.", "O₂ is taken as no richer than at 1000 K and 1 bar, and all else is at 0 K. With the Fermi level less than 2.09 eV above the valence-band top its energy is below zero, so it would form until it had pushed the Fermi level back.", "Only the nearest neighbours are listed, so longer bonds may be left out. HSE06 often makes so wide a gap too narrow, by a few tenths of an eV or, in the widest, by over 2 eV, so levels may lie further from one edge or both than is given, and one just inside the true gap may be missed. The edges' error also passes into the formation energies of charged states, and of those with a shallow or localised carrier.", "The remaining notes are on the crystal's structure and ground state.", "Another structure of this formula, one built by analogy with a form of SrAl₄O₇, in space group C2/c, lies 21 meV per atom below the crystal."]}, "run_times": {"this_property": ["Our DFT code, r²SCAN single point (24 atoms, 32 k-points): 23 s on 4 vCPUs (AMD EPYC).", "Our DFT code, HSE06 single point (24 atoms, 18 k-points): 61 s on 16 vCPUs (AMD EPYC).", "Our DFT code, r²SCAN single point with band energies (24 atoms, 64 k-points, bands at 4 k-points): 34 s on 4 vCPUs (AMD EPYC).", "Our DFT code, r²SCAN DFPT Γ-point phonons, permittivity and Born charges with their ground state (24 atoms, 32 k-points, further k-points of its own for the field's response): 64 s on 16 vCPUs (AMD EPYC).", "pydefect, finite-size charge corrections, 18 runs: 2 to 7 s each on 4 vCPUs, summing to 59 s.", "Its runs, timed or not, include those on the perfect crystal, and any on an element, but not those behind its hull of competing phases."]}}